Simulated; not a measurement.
{"formula": "Ga2SnI6", "space_group": "R3", "property": "band gap", "method": {"name": "HSE06, without phonons or spin–orbit coupling, but for the values that name the coupling", "program": "dft", "known_error": "In our tests on 31 oxides and halides of Zn, Cd, Ga, In, Ge, Sn or Sb, HSE06's gap was nearly always narrower than the measured one, by 0.55 eV on average."}, "notes": ["The change that spin–orbit coupling makes to the gap is from HSE06 made self-consistent with it.", "Coordinates of k are in the reciprocal axes of the conventional cell."], "structure": {"cell": {"a": 7.348, "c": 23.027}, "sites": [["Ga", "3a", 0, 0, 0], ["Ga", "3a", 0, 0, 0.1035], ["Sn", "3a", 0, 0, 0.3846], ["I", "9b", 0.0004, 0.333, 0.9604], ["I", "9b", 0.0024, 0.6676, 0.1426]], "relaxed_in": "r²SCAN+rVV10", "starting_structure": "a calculated one from the Alexandria database"}, "values": {"band_gap_eV": 2.63, "gap_type": "direct", "valence_top_at": "zone-boundary point k = (0, 0, 1.5)", "conduction_bottom_at": "zone-boundary point k = (0, 0, 1.5)", "least_direct_gap_eV": 2.63, "band_gap_with_spin_orbit_eV": 2.4, "gap_type_with_spin_orbit": "indirect", "least_direct_gap_with_spin_orbit_eV": 2.49}, "ground_state": {"method": "r²SCAN+rVV10", "program": "dft", "energy_above_hull_meV_per_atom": 0, "band_gap_eV": 2.18, "band_gap_with_spin_orbit_eV": 1.99, "magnetic_order": "none"}, "notes_on_the_results": {"notes": ["The conduction bands are as low at a point near k = (0.63, −0.35, 1), to within 0.01 eV."]}, "run_times": {"this_property": ["HSE06 single point with band energies, 2 runs (9 atoms): 17 s (16 k-points, bands at 3 k-points) and 24 s (25 k-points, bands at 4 k-points) on 16 vCPUs (AMD EPYC).", "HSE06+SOC single point with band energies (9 atoms, 16 k-points, bands at 3 k-points): 3.3 min on 32 vCPUs (Intel Xeon).", "Together these used 2.0 vCPU-hours."]}}